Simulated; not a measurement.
{"formula": "Ti3Au2Al", "space_group": "P4/mmm", "property": "magnetic ground state among collinear orders", "method": {"name": "r²SCAN", "program": "dft", "known_error": "On metals with no moment on V to Ni or in an f shell in our tests, it told rightly whether a magnet has a net moment or is an antiferromagnet in 4 of 7, gave moments to 7 of 18 that have no magnetic order, and made weak magnets' moments several times too large. Its competing phases and elements may have used any of our builds. Put on one zero, their energies agreed within 0.13 meV per atom in nine of ten, but about one magnetic run in fifty ended in another state."}, "notes": ["The moments are spins alone, and a site's is that within a sphere whose radius is about 0.4 of its atom's shortest bond.", "A label such as Ti1 counts that element's sites, in the structure's order.", "The values with spin–orbit coupling rest on a further run, with no atom moved and the spins started along c. All the others leave it out.", "The polarisation is averaged over about 0.1 eV.", "r²SCAN can give a metal moments that are too large, or that the real one lacks, and can choose the wrong order."], "caution": "Some of these results are doubtful; see the notes after them.", "values": {"magnetic_order": "ferrimagnetic", "kind_of_order_is_decided_in_this_method": true, "net_moment_μB_per_formula_unit": 0.82, "magnetisation_T": 0.096, "site_moments_μB": {"Ti1": -0.8, "Ti2": 0.75, "Al": -0.04}, "spin_polarisation_at_fermi_level_percent": 12, "with_spin_orbit": {"sizes_of_spin_moments_μB": {"Ti": 0.77}, "net_spin_moment_μB_per_formula_unit": 0.8}, "without_it_on_the_same_k_points": {"sizes_of_spin_moments_μB": {"Ti": 0.77}, "net_spin_moment_μB_per_formula_unit": 0.76}, "list_of_orders": [{"order": "the ground state's order (spins opposed in none of the Ti1–Ti1 pairs at 2.90 Å, none of the Ti2–Ti2 pairs at 3.93 Å and all of the Ti1–Ti2 pairs at 3.99 Å)", "energy_meV_per_magnetic_atom": -5.9}, {"order": "parallel spins", "energy_meV_per_magnetic_atom": 0}, {"order": "spins opposed in none of the Ti1–Ti1 pairs at 2.90 Å, all of the Ti2–Ti2 pairs at 3.93 Å and all of the Ti1–Ti2 pairs at 3.99 Å", "energy_meV_per_magnetic_atom": 2.5}, {"order": "spins opposed in all of the Ti1–Ti1 pairs at 2.90 Å (0.2 μB on only 1/3 of the Ti)", "energy_meV_per_magnetic_atom": 61}]}, "structure": {"cell": {"a": 2.891, "c": 11.965}, "sites": [["Ti", "1a", 0, 0, 0], ["Ti", "2g", 0, 0, 0.3352], ["Au", "2h", 0.5, 0.5, 0.1672], ["Al", "1d", 0.5, 0.5, 0.5]], "relaxed_in": "r²SCAN", "starting_structure": "a calculated one from the Alexandria database"}, "ground_state": {"method": "r²SCAN", "program": "dft", "energy_above_hull_meV_per_atom": 64}, "notes_on_the_results": {"notes": ["By their coarse meshes of k-points, the list's energies can be several meV off.", "Spins are parallel out to 3.94 Å, and opposed in all of the Ti1–Ti2 pairs at 4.01 Å and in none of the Ti1–Ti1 pairs at 4.09 Å.", "This is the lowest state found from 15 collinear starts. The list's distances and energies, per Ti, are from rougher runs with fewer k-points, on the structure relaxed from parallel spins. With the two compared states relaxed and with the full k-points, this state lies 7.0 meV per Ti below parallel spins. The list leaves out further states, from +4.5 up."]}}